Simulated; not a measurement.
{"material": "amorphous Ca₀.₈Al₀.₂O₁.₁ on GaN", "family": "amorphous insulators on GaN and silicon carbide", "design": {"channel": "GaN", "host": "Ca", "guest": "Al", "share": 0.2, "nitrogen": 0}, "what": "one cell of amorphous Ca₀.₈Al₀.₂O₁.₁", "formula": "Al10Ca40O55", "method": "Quenched from the melt with the learned potential PET-MAD, which also gave the vibrations, and relaxed with its cell in r²SCAN (our DFT code). The gap with vibrations is from one snapshot, so its difference from the gap at rest is noisy. A gap is at Γ. It passes over one filled level for every 20 anions, and up to as many empty ones that are spread over fewer than ten atoms. Our DFT code is version 0.2.0, and VASP is version 6.6.1, in our patched build r10. PET-MAD gives forces in two ways, as the gradient of its energy and by a quicker direct prediction, which needn't agree with it. This cell was quenched with the gradient, and the glasses in the method's own check against measurements with the direct forces. The optical permittivity is from r²SCAN in VASP.", "check_against_measurements": {"summary": "Barriers for holes were compared with 18 photoemission values from three groups, mostly of simple oxides on GaN. A change of insulator within one group's values was 0.63 eV off, against 1.03 eV for predicting no change, but among the metal oxides alone it was hardly better than predicting no change. Barriers for electrons failed the same check (1.6 eV off, no better than no change), and oxynitrides, the interface's own dipole and the other properties are unchecked.", "properties": {"barrier for holes": {"bar": "missed, with an error in a change of 0.63 eV, where 0.5 was allowed and predicting no change gives 1.03", "least_change_taken_as_resolved": "0.65 eV"}}, "failed": {"barrier for electrons": "an error in a change of 1.63 eV, against a bar of 0.50 and 1.60 for predicting no change"}}, "known_limit": "Against 12 measured cases on GaN and SiC, ten of this method's conduction edges were within about 0.8 eV, as often high as low. MgO's was about 3 eV too low, and that of an oxide of Al and Ti 1.5 eV too high. So a change in the barrier for electrons between insulators was no better than predicting none.", "caveats": ["By our own rule, a cell is partly crystallised if its cations' strongest Bragg peak is over half a perfect crystal's. Glassy ones have 0.15 to 0.4 of it, and some lie between.", "The hybrid's gaps of these glasses can miss those of real films by about 2 eV either way. Silica's is 9.9 eV against a measured 8.9 (Afanas'ev and Stesmans, 2000), and MgO's barriers on GaN are 2.3 eV for holes and 0.1 for electrons, against a measured 1.2 and 2.8 (Supardan and colleagues, 2019)."], "quench_ps": 13.8, "partly_crystallised": false, "density_g_cm3": 2.792, "optical_permittivity_zz": 3.037, "gap_ev": {"r2scan": 3.28, "hse06": 4.228, "dielectric_dependent_pbe0": 5.642, "dielectric_dependent_pbe0_with_vibrations": 5.512}, "cations": {"Al": {"anions_around": 4.0, "median_bond_angstrom": 1.76}, "Ca": {"anions_around": 5.225, "median_bond_angstrom": 2.345}}, "largest_force_left_ev_angstrom": 0.026, "structure_from_learned_potential": {"lattice_angstrom": [[11.847, 0.0, 0.0], [0.0, 11.847, 0.0], [0.0, 0.0, 11.847]], "sites_fractional": [["Ca", 0.6929, 0.6122, 0.4964], ["O", 0.1702, 0.0832, 0.8325], ["Ca", 0.8114, 0.83, 0.5881], ["Ca", 0.4385, 0.4192, 0.396], ["Al", 0.0768, 0.4793, 0.9891], ["Ca", 0.4698, 0.6008, 0.6864], ["O", 0.4377, 0.8322, 0.2586], ["Ca", 0.809, 0.5937, 0.7906], ["Ca", 0.4672, 0.1155, 0.585], ["Ca", 0.5979, 0.5257, 0.2242], ["Ca", 0.2302, 0.3878, 0.5901], ["Ca", 0.1105, 0.9434, 0.4177], ["O", 0.7927, 0.9991, 0.4717], ["O", 0.736, 0.9328, 0.7245], ["O", 0.4171, 0.0809, 0.2042], ["O", 0.7057, 0.792, 0.4357], ["O", 0.2793, 0.0302, 0.4861], ["Ca", 0.9945, 0.6416, 0.4336], ["O", 0.255, 0.3093, 0.2], ["O", 0.0762, 0.3303, 0.9934], ["Ca", 0.3211, 0.6555, 0.9408], ["Ca", 0.9245, 0.3319, 0.1268], ["O", 0.0812, 0.0816, 0.5955], ["Al", 0.9033, 0.1097, 0.9387], ["Al", 0.6667, 0.938, 0.4162], ["Ca", 0.8486, 0.8474, 0.3124], ["Ca", 0.0826, 0.5735, 0.7566], ["O", 0.8592, 0.5262, 0.484], ["O", 0.9386, 0.6998, 0.2582], ["O", 0.1786, 0.2575, 0.455], ["O", 0.813, 0.2605, 0.513], ["O", 0.5477, 0.6841, 0.1272], ["Ca", 0.2769, 0.6436, 0.4765], ["O", 0.9284, 0.7141, 0.716], ["Al", 0.4173, 0.6951, 0.2047], ["O", 0.5863, 0.1124, 0.0425], ["Ca", 0.2889, 0.1679, 0.3188], ["Ca", 0.5989, 0.6859, 0.9465], ["Al", 0.4162, 0.9139, 0.8883], ["Ca", 0.6734, 0.3063, 0.0677], ["O", 0.5488, 0.9656, 0.4981], ["O", 0.0445, 0.907, 0.7562], ["Al", 0.2075, 0.1474, 0.5511], ["Al", 0.0439, 0.9973, 0.1533], ["O", 0.4387, 0.991, 0.7605], ["Ca", 0.3933, 0.8797, 0.4288], ["O", 0.0596, 0.4018, 0.6847], ["O", 0.6215, 0.1755, 0.6894], ["Ca", 0.9753, 0.3222, 0.832], ["O", 0.1001, 0.8696, 0.1015], ["O", 0.052, 0.5219, 0.1287], ["O", 0.1851, 0.54, 0.9125], ["O", 0.1352, 0.5162, 0.4488], ["Ca", 0.1824, 0.1948, 0.0599], ["Ca", 0.9755, 0.3736, 0.5165], ["Ca", 0.3366, 0.1556, 0.8188], ["O", 0.3035, 0.8234, 0.8564], ["O", 0.7699, 0.4606, 0.1509], ["Ca", 0.7925, 0.3987, 0.3417], ["Ca", 0.1548, 0.9212, 0.9284], ["Ca", 0.8748, 0.6085, 0.0945], ["O", 0.3685, 0.2279, 0.993], ["O", 0.4083, 0.7663, 0.5879], ["O", 0.838, 0.2356, 0.981], ["Ca", 0.2813, 0.8681, 0.6763], ["Ca", 0.5676, 0.853, 0.6612], ["O", 0.7862, 0.6959, 0.9426], ["Ca", 0.7674, 0.0629, 0.1344], ["Ca", 0.6371, 0.3136, 0.5509], ["O", 0.4942, 0.2382, 0.4413], ["O", 0.3788, 0.497, 0.5599], ["Ca", 0.5592, 0.8913, 0.1344], ["O", 0.5272, 0.3558, 0.1782], ["Al", 0.0362, 0.7949, 0.6541], ["Al", 0.4377, 0.1152, 0.0619], ["O", 0.4081, 0.5774, 0.293], ["Ca", 0.6389, 0.0461, 0.8543], ["O", 0.1598, 0.0556, 0.2273], ["Ca", 0.8499, 0.8508, 0.8563], ["O", 0.2104, 0.799, 0.3585], ["O", 0.6746, 0.962, 0.2679], ["O", 0.7519, 0.2218, 0.2318], ["Ca", 0.8755, 0.1508, 0.3666], ["O", 0.2998, 0.7142, 0.1168], ["O", 0.9641, 0.3205, 0.3137], ["Ca", 0.123, 0.7019, 0.196], ["O", 0.6229, 0.4621, 0.4108], ["O", 0.3592, 0.9985, 0.9983], ["O", 0.9376, 0.1262, 0.7919], ["O", 0.5491, 0.8689, 0.9294], ["Ca", 0.1289, 0.4039, 0.2965], ["O", 0.9282, 0.002, 0.2431], ["O", 0.1613, 0.7196, 0.6451], ["Al", 0.0598, 0.0572, 0.7387], ["O", 0.0196, 0.078, 0.0288], ["O", 0.9875, 0.827, 0.5163], ["Ca", 0.3717, 0.3926, 0.0879], ["O", 0.6573, 0.6673, 0.6768], ["O", 0.8061, 0.0007, 0.958], ["O", 0.4714, 0.5742, 0.8715], ["Ca", 0.7891, 0.1057, 0.634], ["O", 0.3009, 0.2101, 0.6472], ["Ca", 0.2851, 0.9117, 0.1785], ["Ca", 0.5666, 0.1835, 0.2787], ["O", 0.9532, 0.506, 0.9007]]}, "structure_after_r2scan": {"lattice_angstrom": [[12.098, 0.204, -0.421], [0.204, 11.871, 0.205], [-0.421, 0.205, 11.422]], "sites_fractional": [["Ca", 0.6956, 0.6121, 0.4957], ["O", 0.165, 0.059, 0.8694], ["Ca", 0.8266, 0.8441, 0.5975], ["Ca", 0.4273, 0.4246, 0.3754], ["Al", 0.0859, 0.4843, 0.0006], ["Ca", 0.4799, 0.5902, 0.674], ["O", 0.4377, 0.8151, 0.2568], ["Ca", 0.827, 0.6014, 0.7906], ["Ca", 0.4676, 0.1148, 0.5881], ["Ca", 0.5809, 0.5241, 0.1993], ["Ca", 0.235, 0.383, 0.5864], ["Ca", 0.112, 0.9513, 0.4114], ["O", 0.7875, 0.0061, 0.4732], ["O", 0.7399, 0.9315, 0.7306], ["O", 0.4184, 0.0787, 0.2158], ["O", 0.7157, 0.7934, 0.4494], ["O", 0.283, 0.0276, 0.4949], ["Ca", 0.9829, 0.6367, 0.4483], ["O", 0.2585, 0.3171, 0.2159], ["O", 0.0693, 0.3378, 0.0134], ["Ca", 0.3455, 0.6426, 0.9379], ["Ca", 0.9131, 0.313, 0.1219], ["O", 0.0977, 0.0674, 0.6151], ["Al", 0.8866, 0.1299, 0.9364], ["Al", 0.6675, 0.9365, 0.4166], ["Ca", 0.8592, 0.8542, 0.3297], ["Ca", 0.099, 0.5632, 0.7566], ["O", 0.8542, 0.5182, 0.4817], ["O", 0.9385, 0.7062, 0.2643], ["O", 0.1673, 0.2509, 0.4578], ["O", 0.8057, 0.2635, 0.5138], ["O", 0.5136, 0.6856, 0.0906], ["Ca", 0.2629, 0.6516, 0.4867], ["O", 0.9448, 0.6994, 0.6947], ["Al", 0.3968, 0.697, 0.1795], ["O", 0.5816, 0.1167, 0.0451], ["Ca", 0.2988, 0.1706, 0.3324], ["Ca", 0.6131, 0.676, 0.9299], ["Al", 0.4317, 0.9057, 0.884], ["Ca", 0.6616, 0.3109, 0.0502], ["O", 0.5524, 0.9652, 0.4949], ["O", 0.0348, 0.8958, 0.7672], ["Al", 0.2076, 0.1413, 0.5602], ["Al", 0.0364, 0.0132, 0.1573], ["O", 0.4379, 0.9938, 0.7562], ["Ca", 0.4, 0.8803, 0.4248], ["O", 0.0753, 0.3933, 0.6882], ["O", 0.622, 0.1765, 0.688], ["Ca", 0.9804, 0.3282, 0.8338], ["O", 0.0737, 0.8882, 0.0905], ["O", 0.0596, 0.5402, 0.1352], ["O", 0.2068, 0.5232, 0.935], ["O", 0.1299, 0.5198, 0.4524], ["Ca", 0.1773, 0.1951, 0.0705], ["Ca", 0.9751, 0.3663, 0.518], ["Ca", 0.321, 0.1372, 0.8304], ["O", 0.3271, 0.8138, 0.8482], ["O", 0.7551, 0.4666, 0.1389], ["Ca", 0.7821, 0.3993, 0.3367], ["Ca", 0.1747, 0.8743, 0.9363], ["Ca", 0.8772, 0.6059, 0.1088], ["O", 0.3513, 0.2186, 0.0002], ["O", 0.4147, 0.7635, 0.5851], ["O", 0.8212, 0.2626, 0.9463], ["Ca", 0.2925, 0.873, 0.6641], ["Ca", 0.5796, 0.8431, 0.666], ["O", 0.7987, 0.7005, 0.9466], ["Ca", 0.7597, 0.0587, 0.139], ["Ca", 0.6293, 0.3174, 0.5481], ["O", 0.4844, 0.2428, 0.4352], ["O", 0.3745, 0.4962, 0.5452], ["Ca", 0.5521, 0.8787, 0.1285], ["O", 0.5236, 0.3523, 0.1647], ["Al", 0.0452, 0.7941, 0.6543], ["Al", 0.4385, 0.111, 0.0681], ["O", 0.3872, 0.559, 0.2321], ["Ca", 0.6324, 0.0473, 0.8511], ["O", 0.1628, 0.0598, 0.2261], ["Ca", 0.8596, 0.8628, 0.8808], ["O", 0.2171, 0.8091, 0.3538], ["O", 0.676, 0.9486, 0.2623], ["O", 0.7515, 0.2213, 0.2241], ["Ca", 0.8759, 0.1535, 0.374], ["O", 0.2764, 0.7478, 0.0918], ["O", 0.9552, 0.3261, 0.3159], ["Ca", 0.1153, 0.7176, 0.198], ["O", 0.6124, 0.4702, 0.4008], ["O", 0.3889, 0.9823, 0.0045], ["O", 0.9412, 0.1263, 0.7947], ["O", 0.5691, 0.8625, 0.9143], ["Ca", 0.1196, 0.4065, 0.2951], ["O", 0.9448, 0.0037, 0.2689], ["O", 0.1724, 0.7232, 0.6515], ["Al", 0.0596, 0.0451, 0.7588], ["O", 0.9834, 0.124, 0.0605], ["O", 0.9932, 0.836, 0.5095], ["Ca", 0.3532, 0.3949, 0.0832], ["O", 0.6598, 0.6566, 0.685], ["O", 0.8005, 0.0185, 0.9586], ["O", 0.4847, 0.5606, 0.862], ["Ca", 0.7851, 0.1087, 0.6404], ["O", 0.3045, 0.2062, 0.6537], ["Ca", 0.2855, 0.9214, 0.182], ["Ca", 0.5667, 0.1901, 0.2754], ["O", 0.9743, 0.5142, 0.89]]}, "run_times": ["r²SCAN and HSE06 on the channel's crystal in our DFT code (4 atoms): 11 s on 16 vCPUs (Intel Xeon).", "melt and quench of the insulator on the channel with PET-MAD, 10 runs (303 atoms): 1,253 to 3,545 s each on 16 vCPUs (AMD EPYC).", "r²SCAN relaxation of the stack in our DFT code, 10 runs (393 atoms): 460 to 1,473 s each on 16 vCPUs (AMD EPYC, Intel Xeon).", "melt, quench and vibrations of the glass with PET-MAD, on its energy's gradient, 6 runs (105 atoms): 3,634 to 4,591 s each on 4 vCPUs (AMD EPYC).", "r²SCAN relaxation of the glass in our DFT code, 6 runs (105 atoms): 184 to 454 s each on 16 vCPUs (AMD EPYC, Intel Xeon).", "levels of the glass in our DFT code, once with HSE06 and twice with dielectric-dependent PBE0, 6 runs (105 atoms): 200 to 403 s each on 16 vCPUs (AMD EPYC, Intel Xeon)."]}